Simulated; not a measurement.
{"series": "Interstitial Li at the dislocations of 3C-SiC", "what_changes": "the dislocation", "about": "These values are gathered from the members' own records, and the series may have further members that aren't given here. A pair of members is compared in the methods that have both. The methods disagree on it if two put it in opposite orders, each by more than any stated margin, and it's otherwise too close to tell if one is within that margin. Signs are counted likewise. A percentage is null where the mean size is within the margin. Agreement between methods doesn't show that they're right.", "quantities": [{"quantity": "the binding energy at the best place found, with the Fermi level at mid-gap unless a note says otherwise, in eV (positive for attraction)", "methods_and_checks": ["Plane-wave PAW DFT, on periodic arrays of dislocations 1 to 4 nm apart. r²SCAN relaxed the structures, and the other methods are single points. This kind of calculation missed its small check against measurements. In Si, r²SCAN binds neutral O 44% and neutral B 90% more strongly than measured, and neutral Au 53% more weakly, though measurements average over sites. A weaker check of sites, mostly against images of nitride alloys, passed with 9 of 10: in eight cases in GaN, AlN and diamond (four from one experiment) r²SCAN puts the solute on the observed side of the core, as its size alone would, and in GaN it picks the dislocation that gathers more Al, but not the one that gathers more Mg. Binding energies in other hosts, and the charge levels, are unchecked."], "members": [{"member": "90° Shockley partial (C core; double period)", "note": "Its charge is +1 at the core and +1 in the perfect crystal.", "r²SCAN": 0.88, "HSE06": 0.86, "dielectric-dependent r²SCAN hybrid": 0.88}, {"member": "90° Shockley partial (Si core; double period)", "note": "Its charge is +1 at the core and +1 in the perfect crystal.", "r²SCAN": 0.51, "HSE06": 0.48, "dielectric-dependent r²SCAN hybrid": 0.49}, {"member": "30° Shockley partial (C core)", "note": "Its charge is +1 at the core and +1 in the perfect crystal.", "r²SCAN": 0.51, "HSE06": 0.46, "dielectric-dependent r²SCAN hybrid": 0.47}, {"member": "30° Shockley partial (Si core)", "note": "Its charge is +1 at the core and +1 in the perfect crystal.", "r²SCAN": 0.83, "HSE06": 0.81, "dielectric-dependent r²SCAN hybrid": 0.82}, {"member": "Lomer edge dislocation (C core)", "note": "Its charge is +1 at the core and +1 in the perfect crystal. Its record lists doubts.", "r²SCAN": 1.5, "HSE06": 1.45, "dielectric-dependent r²SCAN hybrid": 1.5}, {"member": "Lomer edge dislocation (Si core)", "note": "Its charge is +1 at the core and +1 in the perfect crystal. Its record lists doubts.", "r²SCAN": 1.65, "HSE06": 1.58, "dielectric-dependent r²SCAN hybrid": 1.65}, {"member": "perfect screw dislocation (glide set)", "note": "Its charge is +1 at the core and +1 in the perfect crystal.", "r²SCAN": 0.74, "HSE06": 0.71, "dielectric-dependent r²SCAN hybrid": 0.73}], "agreement": {"margin": 0.03, "all methods": {"on_each_member's_sign": {"agree": 7, "disagree": 0}, "on_each_pair's_order": {"agree": 20, "disagree": 0, "too_close_to_tell": 1}}, "HSE06 against r²SCAN": {"on_each_member's_sign": {"agree": 7, "disagree": 0}, "on_each_pair's_order": {"agree": 20, "disagree": 0, "too_close_to_tell": 1}, "mean_difference": -0.0386, "mean_absolute_difference_as_percent_of_the_mean_size": 4.1, "mean_absolute_difference_in_changes_between_members_as_percent_of_their_mean_size": 4.2}, "dielectric-dependent r²SCAN hybrid against r²SCAN": {"on_each_member's_sign": {"agree": 7, "disagree": 0}, "on_each_pair's_order": {"agree": 20, "disagree": 0, "too_close_to_tell": 1}, "mean_difference": -0.0114, "mean_absolute_difference_as_percent_of_the_mean_size": 1.2, "mean_absolute_difference_in_changes_between_members_as_percent_of_their_mean_size": 3.1}}}]}